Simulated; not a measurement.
{"formula": "ScMnRh2", "space_group": "P4/mmm", "property": "surface energy and work function", "of": {"face": "(1 1 1)", "termination": "ScMnRh2, with ScMnRh2 at 2.21 Å beneath it as cut"}, "method": {"name": "r²SCAN on a slab", "program": "dft", "known_error": "In our r²SCAN tests on four faces of Fe and Ni, work functions were 0.25 to 1.0 eV too low, and Fe's mean surface energy matched measurement; other magnets' are untested."}, "notes": ["The slab was started in the crystal's magnetic order, and no other was tried at the face.", "The surface stress is rough: in our test on one face of a metal, it went from 0.8 to 1.9 N/m with the mesh and the thickness.", "The moments are sizes, for each element's outermost atoms, however deep those lie. Each is within a sphere whose radius is about 0.4 of its atom's shortest bond, so a change in that bond at the face changes the value by that alone.", "The cut breaks 14.6 Mn–Rh (2.70 Å), 14.6 Rh–Rh (3.10 to 3.16 Å), 14.6 Sc–Rh (2.70 Å), 7.3 Sc–Mn (3.10 Å), 3.6 Mn–Mn (3.16 Å) and 3.6 Sc–Sc (3.16 Å) bonds per nm², for the two new faces together.", "The slab is bare and stoichiometric. A learned potential (PET-OMat) chose its cut and starting positions, from which r²SCAN relaxed it. A reconstruction may have been missed, and no other thickness was tried.", "The remaining notes are on the crystal's structure and ground state.", "r²SCAN can give a metal moments that are too large, or that the real one lacks, and can choose the wrong order."], "structure": {"cell": {"a": 4.384, "c": 3.158}, "sites": [["Sc", "1a", 0, 0, 0], ["Mn", "1c", 0.5, 0.5, 0], ["Rh", "2e", 0, 0.5, 0.5]], "relaxed_in": "r²SCAN", "starting_structure": "a calculated one from the Open Quantum Materials Database", "slab": {"atoms": 20, "thickness_A": 11.1, "surface_cell": {"a": 5.4, "b": 5.4, "gamma": 70.0}}}, "values": {"surface_energy_J_per_m2": 1.95, "work_function_eV": 4.07, "tensile_surface_stress_averaged_over_directions_N_per_m": 1.5, "outer_atoms_move_out_from_slab_middle_A": {"Sc": 0.07, "Mn": -0.05, "Rh": -0.12}, "moment_within_spheres_of_topmost_atoms_μB": {"Mn": 4.13, "Rh": 0.32}, "their_moment_within_spheres_in_the_crystal_μB": {"Mn": 3.97, "Rh": 0.41}}, "ground_state": {"method": "r²SCAN", "program": "dft", "energy_above_hull_meV_per_atom": 0, "magnetic_order": "ferromagnetic"}, "run_times": {"this_property": ["The learned potential PET-OMat, first guess at the structure, which DFT may not use (4 atoms): 8 s on 4 vCPUs (Intel Xeon).", "The learned potential PET-OMat, screening and relaxations of candidate slabs, 3 runs (at most 96 atoms): from 17 s (1 face) to 79 s (13 faces) on 16 vCPUs (Intel Xeon), summing to 2.0 min.", "r²SCAN relaxation in a fixed cell, 4 runs (spin-polarised, cell with vacuum): from 39 s (12 atoms, 108 k-points, 4 steps) to 2.7 min (32 atoms, 36 k-points, 5 steps) on 16 vCPUs (Intel Xeon), summing to 5.4 min.", "r²SCAN single point, 5 runs (spin-polarised): from 12 s (8 atoms, 1,701 k-points) to 2.9 min (32 atoms, 81 k-points, cell with vacuum) on 16 vCPUs (Intel Xeon), summing to 6.0 min.", "r²SCAN single point, 3 runs (4 atoms, spin-polarised): from 27 s (3,549 k-points) to 97 s (3,000 k-points) on 4 vCPUs (Intel Xeon), summing to 2.6 min.", "Together these used 3.8 vCPU-hours.", "These runs were for 4 cuts of its faces together."]}}